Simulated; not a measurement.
{"formula": "Ag2S2O7", "space_group": "P-1", "property": "surface energy and band edges", "of": {"face": "(0 1 0)", "termination": "O, with O at 1.04 Å beneath it as cut"}, "method": {"name": "r²SCAN on a slab, with HSE06 for the band edges that are marked so", "program": "dft", "known_error": "In our tests on ten faces, ionisation energies were on average 0.4 eV off in HSE06 and 0.8 in r²SCAN, and up to 1.1 and 1.7 too low (MgO), and seven faces' affinities 0.3 and 0.4 eV off on average, and up to 0.9 and 1.2; the surface energy is untested."}, "notes": ["The cut isn't flat, but goes round some atoms.", "The cut breaks 14.3 Ag–O (2.44 to 2.52 Å) bonds per nm², for the two new faces together.", "The slab is bare and stoichiometric. A learned potential (PET-OMat) chose its cut and starting positions, from which r²SCAN relaxed it, with its middle held. A reconstruction may have been missed.", "The remaining notes are on the crystal's structure and ground state.", "r²SCAN puts Cu's and Ag's filled d levels too high, so such a compound's gap is typically 0.8 to 1.5 eV too narrow, and can close."], "values": {"surface_energy_J_per_m2": 0.3, "ionisation_energy_eV": 7.37, "electron_affinity_eV": 4.37, "ionisation_energy_hse06_eV": 8.36, "electron_affinity_hse06_eV": 3.93, "gap_at_face_eV": 2.99, "tensile_surface_stress_averaged_over_directions_N_per_m": 0.5, "outer_atoms_move_out_from_slab_middle_A": {"O": 0.12}}, "structure": {"cell": {"a": 6.783, "b": 6.818, "c": 6.924, "alpha": 87.13, "beta": 63.37, "gamma": 85.08}, "sites": [["Ag", "2i", 0.2022, 0.3806, 0.2889], ["Ag", "2i", 0.205, 0.8697, 0.9328], ["S", "2i", 0.2895, 0.3759, 0.777], ["S", "2i", 0.3012, 0.8766, 0.3793], ["O", "2i", 0.1431, 0.9025, 0.6031], ["O", "2i", 0.1612, 0.4405, 0.663], ["O", "2i", 0.1804, 0.2393, 0.9578], ["O", "2i", 0.2374, 0.7498, 0.2573], ["O", "2i", 0.3836, 0.5313, 0.8376], ["O", "2i", 0.3941, 0.0557, 0.2632], ["O", "2i", 0.4931, 0.2481, 0.5909]], "relaxed_in": "r²SCAN", "starting_structure": "a calculated one from the Materials Project", "slab": {"atoms": 66, "thickness_A": 20.4, "surface_cell": {"a": 6.78, "b": 6.92, "gamma": 116.6}}}, "ground_state": {"method": "r²SCAN", "program": "dft", "energy_above_hull_meV_per_atom": 0, "magnetic_order": "none"}, "notes_on_the_results": {"notes": ["Another cut of this face gives 0.28 J/m²."]}, "run_times": {"this_property": ["The learned potential PET-OMat, first guess at the structure, which DFT may not use (22 atoms): 12 s on 4 vCPUs (Intel Xeon).", "The learned potential PET-OMat, screening and relaxations of candidate slabs, 3 runs (at most 128 atoms): from 2.3 min (1 face) to 12 min (14 faces) on 16 vCPUs, summing to 18 min.", "r²SCAN relaxation in a fixed cell, 10 runs (9 k-points, cell with vacuum): from 27 s (44 atoms, 7 steps) to 80 s (66 atoms, 15 steps) on 16 vCPUs (AMD EPYC), summing to 7.7 min.", "r²SCAN single point, 10 runs (9 k-points, cell with vacuum): from 13 s (44 atoms) to 26 s (66 atoms) on 16 vCPUs (AMD EPYC), summing to 3.1 min.", "r²SCAN single point, 8 runs: from 20 s (22 atoms, 36 k-points) to 34 s (44 atoms, 4 k-points, cell with vacuum) on 4 vCPUs (AMD EPYC), summing to 3.7 min.", "r²SCAN single point with band energies, 5 runs (66 atoms, 9 k-points, bands at 20 k-points, cell with vacuum): 40 to 47 s each on 16 vCPUs (AMD EPYC), summing to 3.6 min.", "r²SCAN single point with band energies, 2 runs (22 atoms, bands at 1 k-point): 12 s (3×3×3 k-mesh) and 20 s (36 k-points) on 4 vCPUs (AMD EPYC).", "HSE06 single point with band energies (22 atoms, 36 k-points, bands at 2 k-points): 41 s on 16 vCPUs (AMD EPYC).", "HSE06 single point, 5 runs (44 atoms, 4 k-points, cell with vacuum): 5.2 to 11 min each on 16 vCPUs (AMD EPYC), summing to 36 min.", "Together these used 19 vCPU-hours.", "These runs were for 5 cuts of its faces together."]}}